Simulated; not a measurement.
{"formula": "Mn3In2Br8", "space_group": "C2/m", "property": "magnetic ordering temperature, exchange couplings and magnons", "method": {"name": "r²SCAN+U+rVV10 (U = 1.7 eV on Mn) fit to collinear orders' energies, with a classical Monte Carlo", "program": "The DFT code and UppASD 6.0.2", "known_error": "On oxides and fluorides with a U it was mostly too low, and came within a quarter of the measured ordering temperature for 7 of 9 in our first test but only 1 of 11 in a second, where it gave 0.1 to 2 times the measured one, and it was far too high for a ferromagnetic iodide."}, "notes": ["The couplings are from the energies of collinear orders, with the relaxed crystal held. 15 runs were made, in cells of up to 26 atoms. The k-meshes have 12 to 24 points.", "The Curie–Weiss temperature is much rougher than an ordering temperature, and can have the wrong sign where couplings compete.", "With the same couplings, quantum spins S would have mean-field and Curie–Weiss temperatures (S + 1)/S times as large as these classical ones.", "With a U the couplings and magnons may still be too strong. Classical spins order too low, which can hide that in the temperature.", "An element's sites are numbered as they come in the structure.", "The remaining notes are on the crystal's structure and ground state.", "In our tests on five chlorides and bromides, the gap in r²SCAN with a U was up to 1.5 eV too narrow.", "r²SCAN+U+rVV10 can choose the wrong magnetic order, or give one to a crystal that really has none."], "caution": "Some of these results are doubtful; see the notes after them.", "values": {"neel_temperature_K": null}, "structure": {"cell": {"a": 15.837, "b": 7.842, "c": 6.859, "beta": 106.95}, "sites": [["Mn", "2a", 0, 0, 0], ["Mn", "4h", 0, 0.2591, 0.5], ["In", "4i", 0.2641, 0, 0.8361], ["Br", "4i", 0.0996, 0, 0.3981], ["Br", "4i", 0.3918, 0, 0.5569], ["Br", "8j", 0.0967, 0.24, 0.8924]], "relaxed_in": "r²SCAN+U+rVV10 (U = 1.7 eV on Mn)", "starting_structure": "a calculated one from the Alexandria database"}, "ground_state": {"method": "r²SCAN+U+rVV10", "program": "dft", "energy_above_hull_meV_per_atom": 48, "magnetic_order": "antiferromagnetic"}, "notes_on_the_results": {"notes": ["The fit is too poor for any of the figures below to be given as a value. Such a misfit comes from couplings of more than two spins, from orbitals that are filled differently in different orders, or from longer couplings than could be fitted.", "They are fitted to E = −Σ J e·e over pairs of unit vectors, so a positive J favours parallel spins. There are 7 couplings, out to 7.9 Å, which take in those of longer bonds. Of the couplings, 2 are too small to tell from none, and taken as none. The fit misses the energies by 0.20 meV per spin, where those energies span 3.2 meV per spin. The spins are Mn1 5.0 and Mn2 5.0 μB, by the orders' net moments.", "The chief couplings in meV, each with the first atom's number of such neighbours and how their spins lie: Mn2–Mn2 −0.83 (1 at 3.78 Å, opposed), +0.72 (1 at 4.06 Å, parallel); Mn1–Mn2 +0.94 (4 at 3.99 Å, parallel), −0.15 (4 at 6.75 Å, opposed); Mn1–Mn1 −0.85 (2 at 6.86 Å, parallel).", "All of one atom's couplings add up to: Mn1 +2.64, Mn2 +3.72 meV. In such a sum each counts as positive where it favours this order. In the model, parallel spins lie 0.95 meV per spin above this order, with the structure held.", "In the model this order is stable against every small turn, so no spiral, canting or other order lies lower.", "In a classical Monte Carlo (UppASD) it orders at 4.1 K, against 13 K in mean field. In one direction its order has next to no stiffness, since its layers or chains are hardly coupled or since couplings cancel, and a lone layer or chain of such spins never quite orders. So the Monte Carlo's figure is only an estimate: the temperature at which the order spreads across the finite sample that was simulated, or across one of its layers. Whether and where the real crystal orders would depend on its anisotropy and on quantum fluctuations, which are left out. The Curie–Weiss temperature is +5.6 K for these classical spins.", "Magnons, by UppASD's linear spin-wave theory without anisotropy: their band is 2.6 meV wide, and long waves travel at 0.36 km/s in the fastest direction. The long waves' speed in the slowest direction couldn't be settled."]}, "run_times": {"this_property": ["r²SCAN+U+rVV10 single point, 12 runs (26 atoms, spin-polarised): from 7 s (12 k-points) to 27 s (18 k-points) on 16 vCPUs (Intel Xeon), summing to 2.8 min.", "r²SCAN+U+rVV10 single point, 3 runs (13 atoms, 24 k-points, spin-polarised): 17 to 27 s each on 4 vCPUs (Intel Xeon), summing to 62 s.", "UppASD, classical Heisenberg Monte Carlo temperature scan with the model's ground state and spin waves (6 spins and 22 couplings per cell, supercells of some thousands of spins): 64 s on 16 vCPUs (Intel Xeon).", "Together these used 66 vCPU-minutes."]}}